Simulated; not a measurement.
{"title": "Ga(CH₃)₃(g) → Ga(CH₃)₂* + CH₃*, at the two atoms of one dimer (bare Si and bare Ge) on otherwise H-covered Si(001)-2×1", "sort": "dissociative adsorption", "process": "epitaxy on Si from the vapour, or its doping, pretreatment or contamination", "equation": "Ga(CH₃)₃(g) → Ga(CH₃)₂* + CH₃*", "surface": "H-covered Si(001)-2×1: rows of dimers, eight to a cell. Each dangling bond bears H, except at the reacting site. The site is the two atoms of one dimer (Si and Ge), which are bare. What it costs to uncover a site isn't counted. In the equation, * marks a group on the surface.", "molecules": ["trimethylgallium"], "series": [{"series": "dissociative adsorption, as the reaction changes (crystal: Si; face: (001)-2×1; cover of the other sites: H; at the two atoms of one dimer (bare Si and bare Ge))", "what_changes": "the reaction", "here": "Ga(CH₃)₃(g) → Ga(CH₃)₂* + CH₃*"}, {"series": "dissociative adsorption, as the site's atoms change (reaction: Ga(CH₃)₃(g) → Ga(CH₃)₂* + CH₃*; crystal: Si; face: (001)-2×1; cover of the other sites: H; site: the two atoms of one dimer)", "what_changes": "the site's atoms", "here": "at the two atoms of one dimer (bare Si and bare Ge)"}, {"series": "dissociative adsorption, as the site changes (reaction: Ga(CH₃)₃(g) → Ga(CH₃)₂* + CH₃*; crystal: Si; face: (001)-2×1; cover of the other sites: H; site's atoms: Si and Ge)", "what_changes": "the site", "here": "at the two atoms of one dimer (bare Si and bare Ge)"}], "method": {"slab": "The slab has 7 atomic layers, and was built at the bulk's r²SCAN+rVV10 lattice constants. Its lowest two layers are held, as is the underside's ending of H. The top's reconstruction and cover were chosen, and weren't tested against others. For this record DFT relaxed all but the 64 held atoms of the slab's 158 (GeSi₁₁₁H₄₆), in a periodic cell of 15.37 by 15.37 Å at 90° (2.36 nm²) that is 27.5 Å high.", "dft": "Plane-wave PAW DFT in our DFT code, with a cutoff of 510 eV (around which the plane waves fade out), the single k-point (0.25, 0.25), Gaussian smearing of 0.02 eV and a dipole correction. Each gas is one molecule in a box, at the same cutoff. Structures were converged on r²SCAN+rVV10's own forces, to 0.03 eV/Å unless a doubt says otherwise, by our optimiser, in which a learned potential only chooses the next point. Each energy is then a single point with a search for lower electronic states, magnetic ones included. The values in HSE06-D3(BJ), rev-vdW-DF2 and RPBE are such single points on r²SCAN+rVV10's structures, and not those methods' own minima or saddles. RPBE has no dispersion term, so can put a state that dispersion binds, as it does a large adsorbed molecule, far too high.", "search": "Paths were searched with the potential PET-MAD (PET-MAD-S 1.6, learned from r²SCAN without spin), with D3(BJ) added. From 2 choices of reacting atoms it relaxed 102 poses with the bonds half made, tried to climb from 17 of them to saddles, and drove the bonds from 10 other starts, and found 10 paths, repeats included. The choices were of these sorts: Ga(CH₃)₂ goes to the Si atom and CH₃ to the Ge atom; Ga(CH₃)₂ goes to the Ge atom and CH₃ to the Si atom. One of the lowest paths was then tried in DFT. A lower path, or another reaction altogether, may exist. Any barrier between the gas and the path's start wasn't searched for in DFT.", "clusters": "A value “on a cluster” is the slab's in HSE06-D3(BJ), plus the named method's less HSE06-D3(BJ)'s on C3H21GaGeSi8, which is cut from each structure around the reacting atoms, with H on its 12 cut bonds. A gas is its own cluster. Those runs are our DFT code's, all-electron and scalar-relativistic, with the functionals in x2c-TZVPPall with added diffuse functions, and with no counterpoise correction. Whatever the cluster leaves out, such as most of a molecule's binding by dispersion, stays the hybrid's. As a test of the cut, the change from r²SCAN+rVV10 to HSE06-D3(BJ) in the reaction energy differs by 0.05 eV between cluster and slab, or 2% of that value.", "zero_point_terms": "They are harmonic, from the vibrations of 19 atoms at and around the reacting bonds, with all the others held. Each is for r²SCAN+rVV10's own states, and needn't suit a method whose value is between others."}, "known_errors": ["This sort of step missed our check against measurements. Against 3 measured activation energies of hydrides' and HCl's sticking on Si(001) and Ge(001), with zero-point terms added and the lowest of our mechanisms for each, r²SCAN+rVV10 was off by 0.33 eV on average (98% of their mean size), and too low in each. On the same structures the error was 0.26 eV (77%) in HSE06-D3(BJ), 0.21 eV (62%) in rev-vdW-DF2, 0.19 eV (57%) in RPBE. An apparent activation energy of sticking is only a rough measure of the saddle's energy from the gas.", "In 94 random steps of this kind, a second search with two to four times the tries found a path more than 0.1 eV lower, or one with no barrier, in 6, where barriers averaged 1.0 eV. Six slower ones hadn't ended, and neither search can find a mechanism that wasn't among its routes.", "On our structures, mostly of non-metals, VASP's single points repeated 133 of r²SCAN+rVV10's barriers to 0.008 eV on average (1% of their mean size), and 159 reaction energies to 0.012 eV (1%). A finer k-mesh moved such values by under 0.01 eV on average (under 1%), and by 0.17 eV at most.", "Energies are electronic ones, extrapolated to no smearing, with no zero-point, thermal or entropy terms and no spin–orbit coupling. They hold for this slab and coverage, and the slab's size wasn't varied for this case."], "reacting_bonds": {"site_and_mechanism": "Ga(CH₃)₂ goes to the Ge atom and CH₃ to the Si atom", "bonds_to_form": ["Ga159–Ge12", "C160–Si11"], "bonds_to_break": ["Ga159–C160"]}, "outcome": "No barrier was found along this path. DFT followed it downhill to the reacted state. It starts 0.36 eV below the reactants apart, with the gas's nearest atom 2.9 Å from one of the surface's. The gas can also stay whole, as the adsorbed complex, and the barrier from that is unknown.", "values": [{"quantity": "barrier from the path's start to its end", "definition": "No saddle was found, in r²SCAN+rVV10. The other methods didn't test that.", "eV": {"r²SCAN+rVV10": 0.0}}, {"quantity": "adsorption energy", "definition": "The energy of the adsorbed complex less that of the reactants apart. It's negative where the gas binds, before it reacts. Only places near the reacting sites were searched.", "eV": {"r²SCAN+rVV10": -0.72, "HSE06-D3(BJ)": -0.79, "rev-vdW-DF2": -0.62, "RPBE": 0.22, "ωB97M-V on a cluster": -0.72}, "agreement": "The slab's 3 methods with dispersion agree on the sign, and span 0.17 eV, or 24% of r²SCAN+rVV10's value. RPBE, without dispersion, has the opposite sign to r²SCAN+rVV10.", "zero_point_term_to_add_eV": {"r²SCAN+rVV10": 0.04}}, {"quantity": "reaction energy", "definition": "The energy of the path's end less that of the reactants apart. It's negative where the step releases energy. The product is the minimum in which this path ends, and may not be the lowest.", "eV": {"r²SCAN+rVV10": -2.75, "HSE06-D3(BJ)": -2.88, "rev-vdW-DF2": -2.49, "RPBE": -1.8, "ωB97M-V on a cluster": -2.84}, "agreement": "The slab's 3 methods with dispersion agree on the sign, and span 0.39 eV, or 14% of r²SCAN+rVV10's value. RPBE, without dispersion, has the same sign as r²SCAN+rVV10.", "zero_point_term_to_add_eV": {"r²SCAN+rVV10": 0.08}}], "notes": ["HSE06-D3(BJ)'s values, and those on a cluster that build on them, are less sure, since the program warned of the surface before the step (dispersion reference change)."], "states": {"about": "All of these are r²SCAN+rVV10's, unless a key names another method. An atom's number is its place in the cell, and a bonded neighbour is any atom within about 1.3 times the sum of the covalent radii, which at a saddle can be a mere contact. Energies count from the surface before the step, with any arriving gas far away. Bader's charges are left out where their basins were doubtful, and on a slab with covalent bonds between like atoms, where their signs can mislead. Löwdin's are on another scale, and are too positive by the electrons that their orbitals miss, as their mean shows. A slab's gap and edges are those of the whole thin slab at its k-points, surface states and underside included, so they aren't the material's own. Those points omit Γ, so they can overstate even the slab's gap, and serve only to compare states. Where a molecule has no bound empty level, its LUMO is a state of its box. The dipole is the whole cell's, and is positive where its positive end is on top.", "in_order": [{"state": "the surface before the step", "is": "a minimum", "bonded_neighbours_Å": {"Si11": "Si23 2.33, Si27 2.33, Ge12 2.40", "Ge12": "Si11 2.40, Si24 2.46, Si28 2.46"}, "loewdin_charges_e": {"Si11": 0.26, "Ge12": -0.19, "mean of all atoms": 0.04}, "gap_eV": {"r²SCAN+rVV10": 1.22, "HSE06-D3(BJ)": 1.63}, "band_edges_from_the_vacuum_eV": {"r²SCAN+rVV10": {"highest_filled": -5.27, "lowest_empty": -4.05}, "HSE06-D3(BJ)": {"highest_filled": -5.46, "lowest_empty": -3.83}}, "dipole_e_Å": 0.15}, {"state": "the arriving gas", "is": "a molecule of GaC₃H₉", "lengths_Å": {"Ga159–C160": 1.96}, "bonded_neighbours_Å": {"Ga159": "C164 1.96, C160 1.96, C168 1.96", "C160": "H162 1.09, H163 1.09, H161 1.09, Ga159 1.96"}, "loewdin_charges_e": {"Ga159": 0.96, "C160": -0.8, "mean of all atoms": 0.03}, "homo_lumo_gap_eV": {"r²SCAN+rVV10": 5.45, "HSE06-D3(BJ)": 6.18}}, {"state": "the adsorbed complex", "is": "a minimum off the path, the lowest that was found with the gas whole, which may lie at another site", "energy_eV": -0.72, "lengths_Å": {"Ga159–C160": 1.98, "Ga159–Ge12": 2.69, "C168–Ge12": 3.56}, "bonded_neighbours_Å": {"Ge12": "Si11 2.40, Si24 2.43, Si28 2.43, Ga159 2.69", "Ga159": "C160 1.98, C168 1.99, C164 1.99, Ge12 2.69", "C160": "H163 1.09, H162 1.09, H161 1.09, Ga159 1.98", "C168": "H170 1.09, H171 1.09, H169 1.09, Ga159 1.99"}, "loewdin_charges_e": {"Ge12": -0.12, "Ga159": 0.69, "C160": -0.78, "C168": -0.76, "mean of all atoms": 0.04}, "gap_eV": {"r²SCAN+rVV10": 1.15, "HSE06-D3(BJ)": 1.58}, "dipole_e_Å": -0.17}, {"state": "the path's start", "is": "no minimum, but the point from which DFT's free relaxation began, as the potential's search placed it", "energy_eV": -0.36, "lengths_Å": {"Ga159–Ge12": 4.06, "C160–Si11": 3.78, "Ga159–C160": 1.97}}, {"state": "the path's end", "is": "a minimum", "energy_eV": -2.75, "lengths_Å": {"Ga159–Ge12": 2.43, "C160–Si11": 1.89, "Ga159–C160": 4.16}, "bonded_neighbours_Å": {"Si11": "C160 1.89, Si27 2.36, Si23 2.36, Ge12 2.46", "Ge12": "Si24 2.40, Si28 2.41, Si11 2.46, Ga159 2.43", "Ga159": "C168 1.96, C164 1.96, Ge12 2.43", "C160": "H162 1.09, H161 1.09, H163 1.09, Si11 1.89"}, "loewdin_charges_e": {"Si11": 0.4, "Ge12": -0.19, "Ga159": 0.71, "C160": -0.72, "mean of all atoms": 0.04}, "gap_eV": {"r²SCAN+rVV10": 1.97, "HSE06-D3(BJ)": 2.43}, "dipole_e_Å": 0.52}]}, "structures": {"about": "Positions in Å of the reacting groups and the atoms that hold them, with the vacuum along +z. The slab is periodic in its plane, so two bonded atoms may be printed a cell apart. The minima and saddles are r²SCAN+rVV10's.", "the path's start": "Si11 8.73 7.69 14.59; Ge12 11.00 7.69 15.38; Si23 7.78 5.73 13.77; Si24 11.41 5.82 13.83; Si27 7.77 9.65 13.77; Si28 11.41 9.56 13.83; Ga159 8.87 7.57 18.83; C160 7.08 7.61 18.00; H161 6.37 7.58 18.83; H162 6.88 8.52 17.43; H163 6.87 6.74 17.37; C164 9.69 9.24 19.42; H165 9.36 9.43 20.45; H166 10.78 9.19 19.44; H167 9.38 10.10 18.82; C168 9.62 5.83 19.35; H169 10.23 5.43 18.55; H170 10.25 5.92 20.24; H171 8.83 5.10 19.56", "the path's end": "Si11 8.38 7.69 15.03; Ge12 10.84 7.68 15.08; Si23 7.80 5.78 13.77; Si24 11.42 5.76 13.76; Si27 7.80 9.60 13.77; Si28 11.42 9.61 13.77; Ga159 11.78 7.70 17.32; C160 7.65 7.69 16.77; H161 7.96 6.80 17.31; H162 7.99 8.57 17.33; H163 6.56 7.70 16.73; C164 11.19 9.09 18.57; H165 10.92 8.64 19.53; H166 12.02 9.78 18.75; H167 10.35 9.67 18.19; C168 13.05 6.30 17.81; H169 13.57 5.90 16.94; H170 13.78 6.66 18.54; H171 12.49 5.48 18.27"}, "run_times": ["relaxations with the learned potential PET-MAD and D3(BJ) (158 atoms): 25 s on 8 vCPUs (Intel Xeon).", "r²SCAN+rVV10 relaxation in our DFT code, with the learned potential PET-MAD choosing the steps, 6 runs (158 to 171 atoms): 40 to 179 s each on 16 vCPUs (AMD EPYC).", "r²SCAN+rVV10 single point in our DFT code, with a search for lower electronic states, 8 runs (158 to 171 atoms): 86 to 185 s each on 16 vCPUs (AMD EPYC).", "search for the step's paths with the learned potential PET-MAD and D3(BJ) (171 atoms): 2,621 s on 16 vCPUs (AMD EPYC).", "r²SCAN+rVV10 relaxation of a molecule in our DFT code, with the learned potential PET-MAD choosing the steps (13 atoms): 19 s on 8 vCPUs (AMD EPYC).", "r²SCAN+rVV10 single point of a molecule in our DFT code, with a search for lower electronic states (13 atoms): 30 s on 8 vCPUs (AMD EPYC).", "r²SCAN+rVV10 search for saddles and their ends in our DFT code, with the learned potential PET-MAD choosing the steps (171 atoms): 1,023 s on 16 vCPUs (Intel Xeon).", "rev-vdW-DF2 single point of a molecule in our DFT code, with a search for lower electronic states (13 atoms): 15 s on 8 vCPUs (AMD EPYC).", "RPBE single point of a molecule in our DFT code, with a search for lower electronic states (13 atoms): 14 s on 8 vCPUs (AMD EPYC).", "HSE06-D3(BJ) single point of a molecule in our DFT code, with a search for lower electronic states (13 atoms): 25 s on 8 vCPUs (AMD EPYC).", "rev-vdW-DF2 single point in our DFT code, with a search for lower electronic states (158 atoms): 63 s on 16 vCPUs (AMD EPYC).", "RPBE single point in our DFT code, with a search for lower electronic states (158 atoms): 65 s on 16 vCPUs (AMD EPYC).", "HSE06-D3(BJ) single point in our DFT code, with a search for lower electronic states (158 atoms): 22 s on one H200.", "rev-vdW-DF2 single points on 2 structures in our DFT code, with a search for lower electronic states (171 atoms): 527 s on 16 vCPUs (Intel Xeon).", "RPBE single points on 2 structures in our DFT code, with a search for lower electronic states (171 atoms): 162 s on 16 vCPUs (Intel Xeon).", "HSE06-D3(BJ) single points on 2 structures in our DFT code, with a search for lower electronic states (171 atoms): 43 s on one H200.", "r²SCAN+rVV10 force constants by finite differences in our DFT code, 3 runs (158 to 171 atoms): 364 to 2,351 s each on 16 vCPUs (AMD EPYC).", "r²SCAN+rVV10 force constants by finite differences in our DFT code (13 atoms): 217 s on 8 vCPUs (AMD EPYC).", "single points of a molecule or a capped cluster in HSE06-D3(BJ), ωB97M-V, r²SCAN+rVV10, in a triple-zeta basis, in our DFT code, 4 runs (13 to 34 atoms): 9 to 78 s each on 8 vCPUs (AMD EPYC)."]}